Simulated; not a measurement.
{"formula": "NiSe2", "space_group": "Pa-3", "property": "relaxed structure and ground state", "method": {"name": "r²SCAN", "program": "VASP 6.6.1", "in_general": "The crystal is relaxed with density functional theory in VASP, a plane-wave PAW code, using r²SCAN, a meta-GGA functional, with spin. DFT starts from a learned potential's guess (PET-MAD or PET-OMat) where that lies near the starting structure, and from the starting structure too where the guess goes far. A few collinear magnetic orders are tried wherever a moment survives, and the relaxation keeps the starting symmetry unless such an order lowers it. All this is at 0 K, for perfectly ordered crystals, without zero-point energy, spin–orbit coupling, a Hubbard U or long-range dispersion forces. VASP gives the energies, forces and stresses, and our own optimiser moves the atoms and the cell, with the stress corrected for the finite cutoff."}, "values": {"volume_Å3_per_atom": 18.31, "density_g_per_cm3": 6.55, "formation_energy_eV_per_atom": -0.327, "cohesive_energy_eV_per_atom": 3.56, "band_gap_eV": 0.41, "least_direct_gap_eV": 0.7, "magnetic_order": "antiferromagnetic", "net_spin_moment_μB_per_formula_unit": 0.0, "largest_atomic_spin_moment_μB": 1.23}, "structure": {"cell": {"a": 6.034}, "sites": [["Ni", "4a", 0, 0, 0], ["Se", "8c", 0.3861, 0.3861, 0.3861]], "relaxed_in": "r²SCAN", "starting_structure": "a measured one from the Crystallography Open Database", "before_relaxation": {"space_group": "Pa-3", "cell": {"a": 5.961}, "sites": [["Ni", "4a", 0, 0, 0], ["Se", "8c", 0.38, 0.38, 0.38]]}}, "measured": ["Measured at an unlisted temperature: a = 5.961 Å (Adachi et al., Journal of the Physical Society of Japan 26, 631, 1969; COD 1537617). The relaxed volume is 3.7% larger. In the measured cell, the relaxed fractional coordinates put every atom within 0.07 Å of its measured place."], "notes_on_the_results": {"notes": ["Relaxed NiSe₂: space group Pa-3, 12 atoms in the primitive cell, 18.31 Å³ per atom, 6.55 g/cm³", "Neighbours: Ni has 6 Se at 2.52 Å [NiSe₆ octahedron, angles 86 to 94°]. Se has 1 Se at 2.38 Å and 3 Ni at 2.52 Å.", "Formation energy: −0.327 eV per atom, from ferromagnetic fcc Ni (space group Fm-3m) and trigonal Se (space group P3_121).", "Cohesive energy: 3.56 eV per atom, from free atoms. The elements' own are Ni 4.63, Se 2.53. These all leave out spin–orbit coupling, which usually lowers a free atom's energy more than a bound one's, and so would probably lower the crystal's cohesive energy by up to about 0.11 eV per atom.", "Magnetism: antiferromagnetic, with no net moment. Spins are opposed in 2/3 of the Ni–Ni pairs at 4.27 Å and in 1/3 at 6.03 Å. The moments within atomic spheres, whose radii are about 0.4 of each atom's shortest bond and so grow with it, are Ni ±1.23, Se ±0.05 μB.", "This is the lowest state found from eight collinear starts. On the structure relaxed from parallel spins, rougher runs with fewer k-points give the states these energies in meV per Ni, by the share of Ni–Ni pairs that are opposed: this order (2/3 at 4.28 Å and 1/3 at 6.05 Å), −119; 2/3 at 4.28 Å and none at 6.05 Å, −118; half at 4.28 Å and all at 6.05 Å, −106; half at 4.28 Å and 2/3 at 6.05 Å, −102; parallel, 0. With each relaxed and with the full k-points, this state lies 122 meV per Ni below parallel spins. The list leaves out further states, from −84 up. In the list, the states at −118 and 0 are metals.", "This order strains the crystal by up to 0.2% and shifts atoms by up to 0.02 Å, which is averaged out in the structure above. Before that averaging, Ni has 6 Se (2 at 2.50, 1 at 2.53 and 3 at 2.54 Å).", "Band gap (r²SCAN): 0.41 eV, indirect. The least direct gap is 0.70 eV. That is in the zone of the magnetic cell, which is twice as large as the crystal's primitive cell and folds its bands."]}, "run_times": {"this_calculation": ["VASP, r²SCAN single point, 5 runs (12 atoms, light settings): from 1.9 min (108 k-points) to 8.4 min (108 k-points, spin-polarised) on 4 vCPUs (Intel Xeon), summing to 23 min.", "VASP, r²SCAN single point, 10 runs (spin-polarised): from 2.6 min (12 atoms, 108 k-points, light settings) to 21 min (24 atoms, 128 k-points) on 16 vCPUs, summing to 1.7 h.", "The learned potential PET-OMat, finite-difference Hessian to precondition DFT's relaxation, 4 runs: from 7 s to 9 s (both of those: 12 atoms) on 4 vCPUs (AMD EPYC), summing to 32 s.", "VASP, r²SCAN relaxation, 4 runs (spin-polarised): from 7.6 min (12 atoms, 5×5×5 k-mesh, 5 steps) to 33 min (24 atoms, 24 k-points, 6 steps) on 16 vCPUs, summing to 88 min.", "VASP, r²SCAN single point with band energies (24 atoms, 128 k-points, bands at 178 k-points, spin-polarised): 62 min on 32 vCPUs (Intel Xeon).", "Together these used 86 vCPU-hours."]}}